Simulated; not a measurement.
{"formula": "Y4CuSe2S", "space_group": "P2/m", "property": "Bader charges", "method": {"name": "r²SCAN, with Bader's analysis of the density", "program": "our DFT code", "known_error": "In our tests on over 100 crystals, our DFT code's and VASP's mean charges of an element differed by 0.01 e in the median, and by about 0.3 e at most, in perchlorates, where our DFT code's match a calculation with all the electrons."}, "notes": ["Sites are numbered by element in the order of the structure's list, and are given only where an element's atoms differ by 0.05 e or more.", "A Bader charge is not an oxidation state: in a salt it's usually smaller, and in an alloy it also counts how the atoms share the space.", "Our own script averages the atoms' charges, and gives any maximum of the density on a bond between two like atoms of a non-metal or metalloid to those atoms.", "Electrons between the atoms, as in an electride, count as an atom's unless the density has a maximum there."], "values": {"mean_charges_e": {"Y": 1.7, "Cu": -2.04, "Se": -1.55, "S": -1.66}, "charges_of_unlike_sites_e": {"Y1": 1.73, "Y2": 1.67, "Se1": -1.58, "Se2": -1.52}, "mean_basin_volumes_Å3": {"Y": 16.1, "Cu": 29.9, "Se": 31.6, "S": 27.9}}, "structure": {"cell": {"a": 7.038, "b": 3.939, "c": 7.064, "beta": 108.67}, "sites": [["Y", "2m", 0.2526, 0, 0.7655], ["Y", "2n", 0.2401, 0.5, 0.2332], ["Cu", "1a", 0, 0, 0], ["Se", "1f", 0, 0.5, 0.5], ["Se", "1g", 0.5, 0, 0.5], ["S", "1e", 0.5, 0.5, 0]], "relaxed_in": "r²SCAN", "starting_structure": "a calculated one from the Alexandria database"}, "ground_state": {"method": "r²SCAN", "program": "our DFT code", "energy_above_hull_meV_per_atom": 31, "magnetic_order": "none"}, "run_times": {"this_property": ["Our DFT code, r²SCAN single point with Bader charges (8 atoms, 480 k-points): 15 s on 16 vCPUs (AMD EPYC)."]}}